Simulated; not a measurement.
{"formula": "Rb2Pa2S5", "space_group": "Cmce", "property": "relaxed structure and formation energy", "method": {"name": "r²SCAN+rVV10", "program": "dft", "known_error": "On compounds of Pa to Cm in our tests, with or without rVV10, it missed over 50 measured formation enthalpies by 0.07 to 0.08 eV per atom and 147 volumes by 2.2% on average. Its competing phases and elements may have used any of our builds. Put on one zero, their energies agreed within 0.13 meV per atom in nine of ten, but about one magnetic run in fifty ended in another state."}, "notes": ["A learned potential took the relaxation's first steps, and DFT finished it. No distortion of lower symmetry was looked for, except any that an order of spins or orbitals brings, so the crystal may be unstable against one.", "The values with spin–orbit coupling rest on a further run, with no atom moved and the spins started along c. All the others leave it out. With Pa to Cm we haven't tested the coupling's effect on the formation energy against measurement, and it can differ much between functionals and between programs.", "The hull is built from a list of measured and predicted phases of these elements, in the same method. Most of those were relaxed by a learned potential and then loosely by DFT, which in a few left the potential's cell as it was.", "In our tests the cohesive energies of Th to Cm missed by up to 1 eV per atom.", "A label such as S1 counts that element's sites, in the structure's order.", "The formation energy is relative to bcc Rb, tetragonal Pa and orthorhombic S₈.", "Our list of phases has no other structure of this formula, so none was compared.", "Few compounds of Pa have been made, so a missing competing phase is likelier than usual.", "A partly filled 5f shell has several states in r²SCAN, and a calculation can end in one that is up to 0.1 eV per atom above the lowest, with another gap and another ranking of the magnetic orders.", "The moments on protactinium are the spins alone, without the orbital moment, which opposes the spin and is usually as large or larger. The real moments on protactinium, and their order, may be quite different, or they may vanish.", "Protactinium has no stable isotope, so this crystal is radioactive.", "Its two gaps alone don't show whether spin–orbit coupling has inverted the bands.", "r²SCAN+rVV10 can choose the wrong magnetic order, or give one to a crystal that really has none."], "caution": "Some of these results are doubtful; see the notes after them.", "values": {"formation_energy_eV_per_atom": -1.844, "energy_above_hull_meV_per_atom": 0, "cohesive_energy_eV_per_atom": 5.26, "band_gap_eV": 0.12, "gap_is_direct": false, "least_direct_gap_eV": 0.25, "density_g_per_cm3": 5.67, "volume_Å3_per_atom": 25.79, "magnetic_order": "ferromagnetic", "kind_of_order_is_decided_in_this_method": false, "net_moment_μB_per_formula_unit": 2.0, "formation_energy_with_spin_orbit_eV_per_atom": -1.849, "band_gap_with_spin_orbit_eV": 0.11, "dimensions_of_bonding": 3, "is_polar": false, "nearest_neighbours_Å": {"Pa–S": 2.72, "Rb–S": 3.31}, "neighbours": {"Rb": "7 S (2 at 3.31, 1 at 3.32 and 4 at 3.33 Å)", "Pa": "8 S (2 at 2.72, 2 at 2.87 and 4 at 2.91 Å) and 1 Pa at 3.45 Å", "S1": "4 Pa at 2.87 Å and 2 Rb at 3.32 Å", "S2": "3 Pa (1 at 2.72 and 2 at 2.91 Å) and 3 Rb (1 at 3.31 and 2 at 3.33 Å)"}, "lowest_mixture_of_other_formulas": [{"formula": "Rb2PaS3", "space_group": "C2/m", "share_of_atoms": 0.667, "formation_energy_eV_per_atom": -1.767, "structure_is_from": "Alexandria"}, {"formula": "PaS2", "space_group": "P-62m", "share_of_atoms": 0.333, "formation_energy_eV_per_atom": -1.935, "structure_is_by_analogy": true}], "energy_above_that_mixture_meV_per_atom": -21}, "structure": {"cell": {"a": 15.939, "b": 7.631, "c": 7.634}, "sites": [["Rb", "8d", 0.2085, 0, 0], ["Pa", "8f", 0, 0.1599, 0.3401], ["S", "4a", 0, 0, 0], ["S", "16g", 0.1087, 0.146, 0.6458]], "relaxed_in": "r²SCAN+rVV10", "before_relaxation": {"source": "a calculated one from the Alexandria database", "space_group": "Cmce", "cell": {"a": 16.186, "b": 7.669, "c": 7.674}, "sites": [["Rb", "8d", 0.2067, 0, 0], ["Pa", "8f", 0, 0.1609, 0.339], ["S", "4a", 0, 0, 0], ["S", "16g", 0.1064, 0.1442, 0.6441]]}}, "notes_on_the_results": {"notes": ["Through its 8 S, Pa shares faces with 5 Pa, and corners with 2 Pa. That count leaves out Rb.", "The relaxed crystal is itself among the listed phases, one from Alexandria.", "The magnetic order is undecided, since the lowest states are too close to rank with confidence.", "The band gap is indirect, from the zone-boundary point k = (1, 0, 0) to a point near k = (0, 0.53, 0.4). Both edges of the gap belong to the majority spin. The least direct gap within one spin lies at the zone-boundary point k = (1, 0, 0). r²SCAN puts the filled 5f levels of protactinium too high and the empty ones too low, so the real gap may be much wider than r²SCAN's. Here k is in the reciprocal axes of the conventional cell."]}, "run_times": {"relaxation_and_ground_state": ["The learned potential PET-MAD, first guess at the structure, which DFT may not use (18 atoms): 13 s on 4 vCPUs (AMD EPYC).", "r²SCAN+rVV10 single point, 2 runs (18 atoms): 19 s (3×3×3 k-mesh, spin-polarised) and 40 s (48 k-points, light settings) on 4 vCPUs (Intel Xeon).", "r²SCAN+rVV10 single point, 19 runs (spin-polarised): from 7 s (18 atoms, 48 k-points, light settings) to 96 s (36 atoms, 72 k-points) on 16 vCPUs, summing to 11 min.", "r²SCAN+rVV10 relaxation, 2 runs (spin-polarised): 54 s (18 atoms, 90 k-points, 4 steps) and 3.3 min (36 atoms, 24 k-points, 10 steps) on 16 vCPUs (Intel Xeon).", "r²SCAN+rVV10 single point with band energies, 3 runs (18 atoms, spin-polarised): from 20 s (36 k-points, bands at 16 k-points) to 42 s (144 k-points, bands at 14 k-points) on 16 vCPUs (Intel Xeon), summing to 94 s.", "r²SCAN+rVV10+SOC single point with band energies, 2 runs (18 atoms, 36 k-points): 55 s (bands at 16 k-points) and 62 s (with a search for the band edges over many further k-points) on 16 vCPUs (Intel Xeon).", "Together these used 5.2 vCPU-hours."]}}